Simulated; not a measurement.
{"material": "amorphous Al₇₇La₂₃ oxide", "family": "amorphous high-κ oxides", "design": {"base": "Al", "second": "La", "second_percent": 23, "third": null, "third_percent": 0, "fourth": null, "fourth_percent": 0, "nitrogen": 0}, "nominal_atomic_percent": {"Al": 30.8, "La": 9.2, "O": 60.0}, "method": "One cell of this glass, which learned potentials quenched from the melt and DFT then relaxed. One cell's values scatter about the glass's. Springs kept the hot anions from pairing. So fast a quench leaves more disorder than a real glass has, and the composition may really crystallise or unmix. VASP then calculated the cells in r²SCAN+rVV10 at one k-point, without spin. A cell counts as relaxed if no force is over 0.15 eV/Å. A learned potential proposes how the ions follow a strain or a field, and directions in which it slides are pinned. That can leave one cell's modulus a fifth too high. The moduli are Voigt's averages, an upper bound. Neighbours are counted within 1.32 times the cation's usual distance to its three nearest anions, and their means are over the cations. The mean bond length averages each kind of bond's median. The formation energy is from the elements' crystals and molecules, whose runs had their own cutoff and k-meshes, with no correction. The electrons' responses are plain r²SCAN's. The spectrum is of independent electrons on a finer mesh, with the empty bands raised by HSE06's shift. Tauc's line is fitted where α is 30,000 to 200,000 per cm, and no gap is given where it ends well below the cells' lowest transitions. The index is at 633 nm, from ε∞ in a finite field, with that spectrum's dispersion.", "check_against_measurements": {"summary": "Against measurements on dense films and bulk glasses of oxides and oxynitrides, this method's mean error, and its root-mean-square error in a change, were: density 1% low and 5% (45 cases); Young's modulus 18% low and 21% (29 cases); index 1% high and 3% (34 cases); dielectric constant κ 3% low and 37% (76 cases); Tauc gap 13% low and 23% (31 cases, and 1 with no value). Over amorphous materials of all sorts, they were 1% high and 2% for 50 bond lengths, and 1% high and 13% for 53 coordination numbers. No formation energy or thermal conductivity was compared.", "properties": {"density": {"bar": "met", "least_change_taken_as_resolved": "12%"}, "Young's modulus": {"bar": "missed, with an error in a change of 21% (23% among films), against a bar of 11% and 64% for predicting no change", "least_change_taken_as_resolved": "26%"}, "refractive index": {"bar": "missed, with an error in a change of 4.1% among films, against a bar of 3.5% and 19% for predicting no change", "least_change_taken_as_resolved": "7%"}, "dielectric constant κ": {"bar": "missed, with an error in a change of 37% (45% among films), against a bar of 15% and 90% for predicting no change", "least_change_taken_as_resolved": "57%"}, "Tauc gap": {"bar": "missed, with an error in a change of 23%, against a bar of 9% and 39% for predicting no change", "least_change_taken_as_resolved": "26%"}, "mean bond length": {"bar": "missed, with an error in a change of 2.7% among films, against a bar of 2% and 22% for predicting no change", "least_change_taken_as_resolved": "4%"}, "mean coordination number": {"bar": "missed, with an error in a change of 13% (15% among films), against a bar of 10% and 69% for predicting no change", "least_change_taken_as_resolved": "17%"}}}, "atoms_in_the_cell": {"Al": 31, "La": 9, "O": 60}, "density_g_per_cm3": 4.024, "youngs_modulus_gpa": 121.051, "mean_coordination": 4.95, "mean_bond_length_angstrom": 2.007, "formation_energy_ev_per_atom": -3.376, "static_dielectric_constant": 11.994, "refractive_index": 1.765, "tauc_gap_ev": 6.131, "bulk_modulus_gpa": 94.182, "shear_modulus_gpa": 47.073, "electronic_dielectric_constant": 3.059, "hse06_gap_between_levels_at_gamma_ev": 5.405, "failures": [], "structure_from_the_learned_potential": {"cubic_cell_side_angstrom": 10.785, "positions_angstrom": {"Al": [[1.946, 1.05, 5.9], [7.323, 7.849, 7.403], [2.638, 1.527, 2.789], [2.516, 10.678, 0.238], [9.077, 1.844, 7.328], [6.115, 5.709, 0.028], [7.59, 7.39, 4.301], [4.902, 1.118, 4.863], [1.878, 5.63, 4.386], [1.295, 4.042, 2.197], [7.179, 10.21, 5.706], [10.289, 10.711, 6.108], [3.698, 4.239, 5.496], [4.27, 9.589, 6.635], [0.515, 6.226, 6.67], [4.471, 7.698, 8.906], [4.301, 7.315, 4.185], [8.429, 5.035, 6.067], [5.082, 1.127, 10.771], [0.654, 3.469, 6.867], [7.941, 0.405, 0.993], [3.138, 1.891, 8.621], [2.952, 5.072, 8.343], [6.156, 0.868, 7.834], [3.378, 3.849, 0.141], [6.653, 3.106, 5.508], [8.905, 10.394, 9.182], [9.439, 9.492, 3.049], [0.116, 8.603, 0.537], [5.88, 5.416, 7.582], [7.155, 8.265, 10.368]], "La": [[9.637, 5.859, 9.273], [2.541, 6.778, 0.904], [5.475, 3.374, 2.406], [5.468, 9.607, 2.38], [9.396, 2.069, 3.953], [10.746, 2.439, 10.546], [1.676, 9.212, 4.099], [1.18, 9.222, 8.452], [9.03, 5.607, 1.908]], "O": [[2.132, 0.76, 9.509], [3.158, 6.567, 9.223], [10.278, 2.903, 8.226], [8.393, 5.852, 4.475], [0.111, 9.057, 2.201], [6.12, 10.6, 4.406], [2.241, 2.294, 7.143], [6.852, 4.953, 1.49], [4.376, 5.185, 0.695], [3.663, 9.092, 8.203], [9.112, 0.778, 10.574], [1.736, 0.926, 4.162], [3.459, 8.041, 2.76], [4.263, 0.919, 3.165], [3.697, 0.389, 5.996], [8.703, 0.237, 2.558], [10.768, 7.425, 7.767], [8.386, 8.134, 2.952], [6.032, 1.67, 6.308], [0.116, 6.858, 0.394], [6.49, 1.371, 0.997], [0.01, 1.779, 5.97], [10.229, 4.879, 6.25], [4.152, 4.91, 7.074], [7.211, 9.62, 0.642], [2.733, 3.274, 2.783], [10.044, 0.013, 7.879], [1.715, 4.272, 0.498], [8.051, 6.228, 7.426], [8.551, 0.507, 5.91], [1.747, 0.87, 1.437], [3.188, 3.563, 9.215], [5.982, 10.026, 7.073], [10.187, 9.829, 4.59], [7.668, 8.478, 5.771], [3.821, 8.495, 5.373], [1.827, 9.038, 0.077], [8.348, 3.142, 6.249], [10.507, 3.343, 2.393], [7.226, 2.828, 3.852], [4.865, 1.29, 8.958], [7.851, 6.711, 10.696], [9.501, 4.272, 0.033], [7.782, 1.028, 8.417], [5.464, 7.604, 10.404], [4.745, 3.012, 4.825], [1.285, 6.975, 5.297], [5.65, 7.23, 7.635], [1.26, 10.231, 6.322], [4.127, 2.403, 0.625], [6.519, 4.765, 6.078], [6.061, 4.963, 9.233], [5.941, 7.494, 3.763], [1.246, 5.691, 2.791], [3.687, 5.675, 4.382], [10.015, 9.219, 9.997], [1.316, 5.016, 7.785], [4.248, 10.441, 0.453], [1.888, 4.155, 5.384], [7.734, 8.903, 8.792]]}}, "structure_relaxed_by_dft": {"cubic_cell_side_angstrom": 10.792, "positions_angstrom": {"Al": [[1.946, 1.054, 5.903], [7.329, 7.845, 7.408], [2.637, 1.522, 2.794], [2.522, 10.691, 0.232], [9.079, 1.843, 7.333], [6.124, 5.716, 0.022], [7.592, 7.394, 4.301], [4.911, 1.119, 4.871], [1.871, 5.626, 4.378], [1.301, 4.028, 2.194], [7.187, 10.215, 5.715], [10.293, 10.708, 6.119], [3.695, 4.237, 5.487], [4.272, 9.601, 6.646], [0.512, 6.23, 6.662], [4.471, 7.7, 8.913], [4.3, 7.321, 4.192], [8.436, 5.037, 6.07], [5.097, 1.138, 10.779], [0.653, 3.473, 6.862], [7.953, 0.41, 0.999], [3.144, 1.896, 8.614], [2.942, 5.074, 8.341], [6.162, 0.878, 7.841], [3.393, 3.857, 0.128], [6.659, 3.113, 5.513], [8.907, 10.403, 9.189], [9.452, 9.493, 3.061], [0.121, 8.622, 0.544], [5.858, 5.409, 7.584], [7.159, 8.276, 10.373]], "La": [[9.666, 5.889, 9.282], [2.531, 6.776, 0.91], [5.486, 3.39, 2.404], [5.471, 9.625, 2.39], [9.407, 2.065, 3.964], [10.751, 2.441, 10.54], [1.675, 9.214, 4.12], [1.179, 9.236, 8.464], [9.049, 5.614, 1.916]], "O": [[2.141, 0.766, 9.509], [3.157, 6.564, 9.229], [10.288, 2.898, 8.229], [8.388, 5.85, 4.472], [0.12, 9.064, 2.212], [6.133, 10.615, 4.411], [2.24, 2.301, 7.14], [6.862, 4.964, 1.487], [4.378, 5.198, 0.697], [3.661, 9.092, 8.211], [9.124, 0.783, 10.584], [1.732, 0.923, 4.166], [3.447, 8.045, 2.765], [4.254, 0.9, 3.181], [3.699, 0.394, 6.006], [8.722, 0.231, 2.562], [0.001, 7.433, 7.77], [8.397, 8.135, 2.951], [6.042, 1.677, 6.313], [0.113, 6.873, 0.405], [6.502, 1.375, 1.003], [0.009, 1.775, 5.977], [10.236, 4.879, 6.242], [4.136, 4.916, 7.065], [7.217, 9.631, 0.643], [2.738, 3.27, 2.795], [10.051, 0.001, 7.886], [1.725, 4.263, 0.496], [8.079, 6.237, 7.426], [8.559, 0.503, 5.924], [1.752, 0.881, 1.429], [3.182, 3.564, 9.214], [5.98, 10.043, 7.075], [10.185, 9.808, 4.614], [7.664, 8.479, 5.774], [3.83, 8.508, 5.378], [1.83, 9.051, 0.081], [8.354, 3.146, 6.26], [10.514, 3.334, 2.397], [7.241, 2.836, 3.858], [4.87, 1.3, 8.966], [7.852, 6.714, 10.696], [9.527, 4.289, 0.032], [7.79, 1.02, 8.422], [5.471, 7.605, 10.406], [4.754, 3.015, 4.825], [1.28, 6.977, 5.286], [5.655, 7.226, 7.643], [1.262, 10.243, 6.333], [4.14, 2.413, 0.626], [6.524, 4.769, 6.092], [6.032, 4.958, 9.236], [5.942, 7.496, 3.76], [1.236, 5.68, 2.784], [3.681, 5.681, 4.383], [10.018, 9.231, 10.013], [1.303, 5.02, 7.79], [4.254, 10.461, 0.454], [1.883, 4.155, 5.386], [7.739, 8.908, 8.793]]}}, "run_times": ["melt and quench on the learned potential PET-MAD-S 1.6, 6 runs (100 atoms): 6,902 to 7,239 s each on 4 vCPUs (AMD EPYC).", "r²SCAN+rVV10 relaxation in VASP, 6 runs (100 atoms): 236 to 939 s each on 16 vCPUs (AMD EPYC, Intel Xeon).", "r²SCAN response to a field in VASP, 4 runs (100 atoms): 1,166 to 2,790 s each on 16 vCPUs (AMD EPYC, Intel Xeon).", "r²SCAN+rVV10 force constants in VASP, 4 runs (100 atoms): 742 to 1,146 s each on 16 vCPUs (AMD EPYC, Intel Xeon).", "r²SCAN+rVV10 elastic constants in VASP, 5 runs (100 atoms): 1,005 to 1,650 s each on 16 vCPUs (AMD EPYC, Intel Xeon).", "HSE06 levels in VASP, 4 runs (100 atoms): 124 to 344 s each on 16 vCPUs (AMD EPYC, Intel Xeon).", "r²SCAN optical spectrum in VASP, 4 runs (100 atoms): 496 to 924 s each on 16 vCPUs (AMD EPYC).", "r²SCAN+rVV10 elastic constants in VASP, with no result: 928 s on 16 vCPUs (Intel Xeon)."]}